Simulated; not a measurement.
{"title": "A matched pair for the selective deposition of Mo: MoO₂Cl₂, with SiMe₃(NMe₂) as the inhibitor, on WC(0001) and on HfO₂", "precursor": "MoO₂Cl₂ [dichlorodioxomolybdenum]", "inhibitor": "SiMe₃(NMe₂) [(dimethylamino)trimethylsilane]", "co-reactant": "H₂ [hydrogen]", "series": ["Selective deposition: MoO₂Cl₂ [dichlorodioxomolybdenum], after SiMe₃(NMe₂) [(dimethylamino)trimethylsilane], on two surfaces. The first is each member in turn, and the second is amorphous HfO₂ with 6.7 OH per nm²"], "method": "Plane-wave PAW DFT, on periodic slabs. Learned potentials quenched any glass and proposed the poses and paths, and r²SCAN+rVV10 refined the lowest, so it gives the structures, bond lengths and charges. The other functionals' energies are single points on those structures, with hybrids only where the slab has a gap. A lower pose or path may exist, and only a few sorts of first reaction were searched. On a layer those were up to three sorts at what is left of the surface, and one attack on the inhibitor.", "known_errors": "Such calculations failed our test of whether they predict a measured selectivity. A kinetic rule, which we fixed beforehand, turned their energies into a call of growth on one surface, on the other, or with no selectivity. It was right for 22 of 50 published cases (44%), where always saying “no selectivity” is right for 25. Of the 25 selective cases it got 6 and had 3 backwards, and it called 9 of the other 25 selective. Where all the functionals agreed it was right for 19 of 38. On 24 further cases it got 11, as does that same guess. This tests the slabs, the energies and that rule together, and says nothing of any one energy's accuracy. The simpler comparisons of rates that are given here weren't tested themselves, and neither they nor the methods' agreement should be read as a forecast of whether or where a film grows. Each surface is one small, ideal patch, which is taken to stay as it is. A rate is that of the most reactive site that was found, however scarce, so a face with few such sites can seem as reactive as one with many. Steps, grain boundaries, dirt, later reactions, the precursor's decomposition in the gas and the growth of nuclei are left out, so a ratio of first steps' rates isn't a film's selectivity. This method's transition states missed our check against measurements: r²SCAN+rVV10 put 18 of 19, mostly of small molecules on silicon and metals, lower against the gas than experiments do, and was off by 0.38 eV on average (76% of their mean size, or 3.7 decades in a rate at 250 °C), and rev-vdW-DF2 by 0.30 eV (59%). A second check judged r²SCAN+rVV10's mean errors by pass marks that we fixed beforehand. Its measurements are mostly of small molecules, and its desorptions mostly of weakly bound ones, near 200 K. The 55 free-energy barriers to desorption from metals were 22% off, mostly too high, which passes, but is no better than guessing one value for all (rev-vdW-DF2 was 30% off, mostly too low, and misses). Without Au and Ag r²SCAN+rVV10's error is 32%, which would miss. The 31 on bare oxides and graphite were 18% off, which passes (rev-vdW-DF2 was 29% off, and misses). The 20 prefactors of desorption were 1.5 decades off, mostly too high, which only just passes, but is no better than guessing one value for all. The 16 free-energy barriers to a first reaction on metals were 26% off, mostly too low, which misses (rev-vdW-DF2 was 26% off, mostly too low, and misses). The 14 free-energy barriers to a layer's decomposition on metals were 51% off, mostly too high, which misses, and is no better than guessing one value for all (rev-vdW-DF2 was 50% off, and misses). The worst was four times too high, in a perfect layer that left its fragments no free site, and 3 more layers gave no value. The 10 chances that a precursor reacts at a collision were 4.2 decades off, too high in 8, which misses, and is no better than guessing one value for all (rev-vdW-DF2 was 4.0 decades off, too high in 8, and misses). About half of those references are our estimates from the dose that saturates a face, whereas the calculation is for its best site. The 12 chances that H₂ or CH₄ reacts at a collision with a metal were 1.6 decades off, too high in 12, which passes (rev-vdW-DF2 was 1.0 decades off, too high in 10, and passes). The 43 full layers' densities were 27% off, which misses. On metals the outcome was right for 42 of 43 molecules that react on heating, and 18 of 27 that leave whole, which misses. Another 5 of its slowest cases hadn't ended. No rate was checked for a precursor of Mo, Ru or Hf, on a native oxide, or for any precursor on a layer.", "definitions": "Energies are electronic ones, in eV, with no zero-point term. A binding energy, a top and a reaction energy count from the surface and the molecule apart, and are negative where they lie lower. A reaction's top is its highest saddle, or what stands in for one, and its products may lie higher still. Its barrier is that top above the whole molecule's bound state, as it's given. No barrier was searched between that state and the gas or a path's start, so the desorption barrier is taken as the binding's size. A reaction's values are those of the site where its path was followed, and its product may lie lower at another. A table of the fastest reaction's rates takes each method's own fastest at each temperature. But on a layer each reaction's way in from the gas was followed too, and gives the top where it's the harder step. A layer's loss counts from the intact layer, with any co-reactant apart. It's that of one of the better-held molecules, so a weaker one may go sooner, and the last ones later. A method that has no value for it is given r²SCAN+rVV10's in the fates. Those and the uptakes are a freshly dosed layer's, before any co-reactant. A star marks what is bound to the surface, and ·H a molecule or ligand that has taken up a hydrogen.", "rates": {"about": "Rates are by transition-state theory, from each named method's energies on r²SCAN+rVV10's structures, with a value for each temperature. The spread is the range of the methods' logarithms. rev-vdW-DF2 and optB88-vdW are close kin, so their agreement shows little. Gases are ideal, with their translation, rigid rotation, symmetry number and spin. Calculated vibrations are r²SCAN+rVV10's harmonic ones, of the whole molecule and of the surface's light atoms that it engages. A small imaginary one counts as real, and any under 50 cm⁻¹ is raised to that. Vibrations from the clean face are r²SCAN+rVV10's harmonic ones for the same sort of state without the inhibitor, so they leave out any entropy that crowding takes. Estimated vibrations come from a rule of ours, which turns a gas's rigid motions into soft vibrations and is fitted to calculated ones, so their prefactors are only typical ones. On 919 calculated states, most of them outside that fit, it misses the free energy's thermal part by 12% on average (about 13-fold in a rate at 280 °C), and by far more with bulky ligands, so it's shifted to match a like calculated state where there is one. Every site is taken to cover 0.2 nm², to match the calculated one, to ignore its neighbours and to trap each molecule that strikes it while it's empty. Desorption follows from that by detailed balance. “At once” marks a constant over kT/h, about 10¹³ s⁻¹, where this theory fails and no spread is given. A reaction's rate is how fast an unreacted site is converted for good, if that were its only reaction. A product can fall back until its by-product leaves, or until a further step uses it up, which is assumed to take a second. Only the time that a site spends unreacted is counted, so a rate can exceed that step's. A reaction with no barrier, whose product lies below the bound molecule, is taken straight from the gas, with no wait as that molecule, so its rate is an upper limit. A layer's group that leaves as a molecule counts as lost only once it's in the gas. An H atom that splits off an arriving molecule on a metal is assumed not to return. The rate includes the wait for a molecule, so it can't exceed the collisions, and methods that all reach that limit may still differ on the barrier. Tunnelling, other conformers and a weakly bound molecule's free gliding are left out, so the spread isn't the whole error. These are single steps on an ideal face, and not rates of growth.", "celsius": [250, 400, 550], "pressures_Pa": {"precursor": 10, "inhibitor": 100, "co-reactant": 100}}, "surfaces": {"WC(0001)": {"is": "bare WC(0001), ending in W", "work_function_eV": {"r²SCAN+rVV10": 5.17}}, "HfO₂": {"is": "amorphous HfO₂ with 6.7 OH per nm²", "note": "This is one patch of 1.2 nm² of one glass, whose sites differ from each other and from other patches'.", "slab's_band_edges_from_the_vacuum_eV": {"r²SCAN+rVV10": {"highest_filled": -5.69, "lowest_empty": -1.4}, "HSE06-D3(BJ)": {"highest_filled": -6.39, "lowest_empty": -1.07}}}}, "precursor_on_the_clean_surfaces": {"WC(0001)": {"cell": "0.88 nm², 84 atoms before the gas, 3×3 k-points and 540 eV", "doubts": ["Some of these results are doubtful; see the notes after them."], "whole_molecule": {"held_by": "4 bonds between its O and the face's W and 1 bond between its Cl and the face's W", "shortest_distances_Å": {"its O to the face's W": 2.0, "its Cl to the face's W": 2.55}, "its_most_stretched_bond": "Mo–O, by 23%", "bader_charge_of_the_bound_molecule_e": -1.72, "binding_energy_eV": {"r²SCAN+rVV10": -4.42, "rev-vdW-DF2": -4.07, "optB88-vdW": -4.09, "spread": "0.35 eV (8%)"}, "vibrations": "calculated", "desorption": {"log10_prefactor_per_second_at_400_C": 17.9, "log10_rate_constant_per_second": {"r²SCAN+rVV10": [-23.5, -14.3, -8.4], "rev-vdW-DF2": [-20.1, -11.6, -6.2], "optB88-vdW": [-20.3, -11.8, -6.4], "spread": [3.4, 2.7, 2.2]}}}, "fastest_reaction_by_r²SCAN+rVV10_at_400_C": {"equation": "MoO₂Cl₂ → MoO₂Cl* + Cl*", "doubts": ["Some of these results are doubtful; see the notes after them."], "sort": "scission of its Mo–Cl bond", "bader_charge_of_the_gas's_atoms_at_its_end_e": -1.72, "reaction_energy_eV": {"r²SCAN+rVV10": -5.43, "rev-vdW-DF2": -5.09, "optB88-vdW": -5.09, "spread": "0.34 eV (6%)"}, "vibrations": "calculated", "notes_on_the_results": {"doubts": ["No barrier was found on the path to its product, so its rate is an upper limit.", "Its reaction energy is that of a lower form of the product, to which no way was calculated."]}}, "log10_rate_of_the_fastest_reaction_per_site_per_second": {"r²SCAN+rVV10": [4.2, 4.2, 4.1], "rev-vdW-DF2": [4.2, 4.2, 4.1], "optB88-vdW": [4.2, 4.2, 4.1], "spread": [0.0, 0.0, 0.0]}, "other_reactions": [{"equation": "MoO₂Cl₂ → MoOCl* + O* + Cl*, in which further bonds part too", "doubts": ["Some of these results are doubtful; see the notes after them."], "r²SCAN+rVV10": {"reaction_energy_eV": -5.93}, "notes_on_the_results": {"doubts": ["Another proposed path, which might be lower, came to nothing in DFT.", "Bonds other than its own changed too, and the energies include that.", "Its reaction energy is that of a lower form of the product, to which no way was calculated."]}}], "notes_on_the_results": {"doubts": ["The bound molecule has a bond far longer than in the gas (Mo–O, by 23%), so it's only loosely called whole.", "The search for poses also met a reacted state (MoO₂Cl₂ → MoCl* + O* + O* + Cl*) at about -6.6 eV in r²SCAN+rVV10, below the bound molecule and every product on the surface that is given. No path to it is given, so the molecule may be held more firmly than these values and rates suggest.", "The single point of the bound molecule has a force of 0.11 eV/Å, where the run that made its structure had 0.03. That run had no spin, and the single point has moments."]}}, "HfO₂": {"cell": "1.19 nm², 105 atoms before the gas, 1×1 k-points and 540 eV", "doubts": ["Some of these results are doubtful; see the notes after them."], "whole_molecule": {"held_by": "2 bonds between its Mo and the face's O, 1 bond between its O and the face's Hf, 1 hydrogen bond between its Cl and the face's H and 1 hydrogen bond between its O and the face's H", "shortest_distances_Å": {"its Mo to the face's O": 2.07, "its O to the face's Hf": 2.21, "its Cl to the face's H": 2.14}, "its_most_stretched_bond": "Mo–Cl, by 9%", "bader_charge_of_the_bound_molecule_e": -0.22, "binding_energy_eV": {"r²SCAN+rVV10": -1.92, "rev-vdW-DF2": -1.5, "optB88-vdW": -1.7, "HSE06-D3(BJ)": -1.88, "ωB97M-V": -1.86, "spread": "0.42 eV (22%)"}, "vibrations": "calculated", "desorption": {"log10_prefactor_per_second_at_400_C": 18.1, "log10_rate_constant_per_second": {"r²SCAN+rVV10": [0.8, 4.7, 7.1], "rev-vdW-DF2": [4.8, 7.8, 9.7], "optB88-vdW": [3.0, 6.4, 8.5], "HSE06-D3(BJ)": [1.3, 5.0, 7.4], "ωB97M-V": [1.4, 5.1, 7.5], "spread": [4.0, 3.1, 2.6]}}}, "fastest_reaction_by_r²SCAN+rVV10_at_400_C": {"equation": "O–H* + MoO₂Cl₂ → O–MoO₂Cl* + HCl", "doubts": ["Some of these results are doubtful; see the notes after them."], "sort": "exchange of its Cl with the face's O–H", "lengths_at_its_top_Å": {"O–H, parting": 1.37, "H–Cl, forming": 1.44, "Mo–O, forming": 1.89}, "barrier_eV": {"r²SCAN+rVV10": 0.59, "rev-vdW-DF2": 0.48, "optB88-vdW": 0.54, "HSE06-D3(BJ)": 0.46, "ωB97M-V": 0.71, "spread": "0.25 eV (42%)"}, "reaction_energy_with_the_by_product_in_the_gas_eV": {"r²SCAN+rVV10": -1.02, "rev-vdW-DF2": -0.77, "optB88-vdW": -0.89, "HSE06-D3(BJ)": -1.1, "ωB97M-V": -1.01, "spread": "0.33 eV (32%)"}, "the_same_with_the_product_settled_to_a_lower_form_which_the_rates_do_not_use_eV": {"r²SCAN+rVV10": -1.22, "rev-vdW-DF2": -0.93, "optB88-vdW": -1.05, "HSE06-D3(BJ)": -1.31, "ωB97M-V": -1.21, "spread": "0.38 eV (31%)"}, "desorption_barrier_of_the_by_product_eV": {"r²SCAN+rVV10": 0.36, "rev-vdW-DF2": 0.33, "optB88-vdW": 0.36, "HSE06-D3(BJ)": 0.38, "ωB97M-V": 0.28, "spread": "0.10 eV (28%)"}, "vibrations": "calculated", "log10_prefactor_per_second_at_400_C": 12.4, "notes_on_the_results": {"doubts": ["An approximate top stands in for its transition state, so its rate is rough.", "Its top is a saddle that a separate search of ours found, and wasn't converged again here."]}}, "log10_rate_of_the_fastest_reaction_per_site_per_second": {"r²SCAN+rVV10": [4.2, 4.2, 4.1], "rev-vdW-DF2": [4.2, 4.2, 4.0], "optB88-vdW": [4.2, 4.2, 4.1], "HSE06-D3(BJ)": [4.2, 4.2, 4.1], "ωB97M-V": [4.2, 4.2, 4.1], "spread": [0.0, 0.0, 0.1]}, "other_reactions": [{"equation": "MoO₂Cl₂ → MoO₂Cl* + Cl*", "doubts": ["Some of these results are doubtful; see the notes after them."], "r²SCAN+rVV10": {"reaction_energy_eV": -1.87}, "notes_on_the_results": {"doubts": ["At 400 °C its product mostly falls back.", "One of its bonds parts where no saddle was located, so its saddle is that of another stage.", "Its saddle is very loose, or another motion's."]}}, {"equation": "O–H* + MoO₂Cl₂ → O–MoOCl₂(OH)*", "doubts": ["Some of these results are doubtful; see the notes after them."], "r²SCAN+rVV10": {"reaction_energy_eV": -1.96}, "notes_on_the_results": {"doubts": ["At 400 °C its product mostly falls back.", "Its reaction energy is that of a lower form of the product, to which no way was calculated."]}}], "notes_on_the_results": {"doubts": ["D3's coefficients for Mo switch near these structures, by a step of about 0.09 eV for each such atom, so HSE06-D3(BJ)'s values are less sure."]}}}, "inhibitor_on_the_clean_surfaces": {"WC(0001)": {"cell": "0.88 nm², 84 atoms before the gas, 3×3 k-points and 510 eV", "doubts": ["Some of these results are doubtful; see the notes after them."], "whole_molecule": {"held_by": "1 bond between its N and the face's W", "shortest_distances_Å": {"its N to the face's W": 2.45}, "its_most_stretched_bond": "Si–N, by 5%", "bader_charge_of_the_bound_molecule_e": -0.11, "binding_energy_eV": {"r²SCAN+rVV10": -1.31, "rev-vdW-DF2": -1.14, "optB88-vdW": -1.19, "spread": "0.17 eV (13%)"}, "vibrations": "calculated", "desorption": {"log10_prefactor_per_second_at_400_C": 18.9, "log10_rate_constant_per_second": {"r²SCAN+rVV10": [7.1, 9.8, 11.4], "rev-vdW-DF2": [8.7, 11.0, 12.4], "optB88-vdW": [8.2, 10.6, 12.1], "spread": [1.6, 1.2, 1.0]}}}, "fastest_reaction_by_r²SCAN+rVV10_at_400_C": {"equation": "SiMe₃(NMe₂) → C₅H₁₄NSi* + H*, by C–H scission", "doubts": ["Some of these results are doubtful; see the notes after them."], "sort": "scission of one of its C–H bonds", "lengths_at_its_top_Å": {"C–H, parting": 1.44}, "bader_charge_of_the_gas's_atoms_at_its_end_e": -1.25, "barrier_eV": {"r²SCAN+rVV10": 0.32, "rev-vdW-DF2": 0.3, "optB88-vdW": 0.4, "spread": "0.10 eV (31%)"}, "top_eV": {"r²SCAN+rVV10": -0.98, "rev-vdW-DF2": -0.84, "optB88-vdW": -0.79, "spread": "0.19 eV (19%)"}, "reaction_energy_eV": {"r²SCAN+rVV10": -3.1, "rev-vdW-DF2": -2.74, "optB88-vdW": -2.63, "spread": "0.47 eV (15%)"}, "vibrations": "calculated", "log10_prefactor_per_second_at_400_C": 11.9, "notes_on_the_results": {"doubts": ["Its reaction energy is that of a lower form of the product, to which no way was calculated."]}}, "log10_rate_of_the_fastest_reaction_per_site_per_second": {"r²SCAN+rVV10": [5.3, 5.2, 4.4], "rev-vdW-DF2": [5.3, 4.6, 3.6], "optB88-vdW": [5.3, 4.3, 3.2], "spread": [0.0, 0.9, 1.2]}, "other_reactions": [{"equation": "SiMe₃(NMe₂) → SiMe₃* + NMe₂*", "doubts": ["Some of these results are doubtful; see the notes after them."], "r²SCAN+rVV10": {"top_eV": -0.72, "reaction_energy_eV": -2.48}, "notes_on_the_results": {"doubts": ["Its saddle is DFT's version of a proposed path's top, and wasn't joined to the reactants and the product, so a higher one may lie on the way.", "On its path the molecule comes near its periodic image, so the values include that contact.", "Its reaction energy is that of a lower form of the product, to which no way was calculated."]}}, {"equation": "SiMe₃(NMe₂) → SiC₄H₁₂N* + CH₃*", "doubts": ["Some of these results are doubtful; see the notes after them."], "r²SCAN+rVV10": {"top_eV": -0.71, "reaction_energy_eV": -3.56}, "notes_on_the_results": {"doubts": ["Its reaction energy is that of a lower form of the product, to which no way was calculated."]}}], "notes_on_the_results": {"doubts": ["The search for poses also met a reacted state (SiMe₃(NMe₂) → SiC₄H₁₂N* + CH₂* + H*) at about -3.8 eV in r²SCAN+rVV10, below the bound molecule and every product on the surface that is given. No path to it is given, so the molecule may be held more firmly than these values and rates suggest."]}}, "HfO₂": {"cell": "1.19 nm², 105 atoms before the gas, 1×1 k-points and 540 eV", "whole_molecule": {"held_by": "1 bond between its N and the face's Hf", "shortest_distances_Å": {"its N to the face's Hf": 2.73}, "its_most_stretched_bond": "Si–N, by 4%", "bader_charge_of_the_bound_molecule_e": 0.02, "binding_energy_eV": {"r²SCAN+rVV10": -1.17, "rev-vdW-DF2": -0.89, "optB88-vdW": -1.18, "HSE06-D3(BJ)": -1.27, "ωB97M-V": -1.31, "spread": "0.42 eV (36%)"}, "vibrations": "calculated", "desorption": {"log10_prefactor_per_second_at_400_C": 19.1, "log10_rate_constant_per_second": {"r²SCAN+rVV10": [9.3, 11.5, 12.9], "rev-vdW-DF2": [12.1, "at once", "at once"], "optB88-vdW": [9.3, 11.5, 12.8], "HSE06-D3(BJ)": [8.4, 10.8, 12.3], "ωB97M-V": [8.0, 10.5, 12.0], "spread": [4.1, null, null]}}}, "fastest_reaction_by_r²SCAN+rVV10_at_400_C": {"equation": "O–H* + SiMe₃(NMe₂) → O–SiMe₃* + HNMe₂", "sort": "exchange of its NMe₂ with the face's O–H", "lengths_at_its_top_Å": {"O–H, parting": 1.67, "H–N, forming": 1.04, "Si–O, forming": 1.85}, "barrier_eV": {"r²SCAN+rVV10": 0.76, "rev-vdW-DF2": 0.59, "optB88-vdW": 0.73, "HSE06-D3(BJ)": 0.84, "ωB97M-V": 0.98, "spread": "0.39 eV (51%)"}, "top_eV": {"r²SCAN+rVV10": -0.41, "rev-vdW-DF2": -0.29, "optB88-vdW": -0.45, "HSE06-D3(BJ)": -0.43, "ωB97M-V": -0.33, "spread": "0.16 eV (39%)"}, "reaction_energy_with_the_by_product_in_the_gas_eV": {"r²SCAN+rVV10": -0.96, "rev-vdW-DF2": -0.85, "optB88-vdW": -0.94, "HSE06-D3(BJ)": -1.02, "ωB97M-V": -0.95, "spread": "0.17 eV (18%)"}, "desorption_barrier_of_the_by_product_eV": {"r²SCAN+rVV10": 0.95, "rev-vdW-DF2": 0.84, "optB88-vdW": 1.01, "HSE06-D3(BJ)": 0.97, "ωB97M-V": 0.93, "spread": "0.17 eV (18%)"}, "vibrations": "calculated", "log10_prefactor_per_second_at_400_C": 11.7}, "log10_rate_of_the_fastest_reaction_per_site_per_second": {"r²SCAN+rVV10": [0.4, -0.3, -0.6], "rev-vdW-DF2": [-0.8, -1.1, -1.4], "optB88-vdW": [0.7, 0.0, -0.4], "HSE06-D3(BJ)": [0.5, -0.1, -0.5], "ωB97M-V": [-0.4, -0.9, -1.1], "spread": [1.5, 1.1, 1.0]}, "other_reactions": [{"equation": "SiMe₃(NMe₂) → SiMe₃* + NMe₂*, with further changes of bonds", "doubts": ["Some of these results are doubtful; see the notes after them."], "r²SCAN+rVV10": {"top_eV": 0.26, "reaction_energy_eV": -1.41}, "notes_on_the_results": {"doubts": ["Bonds other than its own changed too, and the energies include that.", "Its reaction energy is that of a lower form of the product, to which no way was calculated."]}}]}}, "inhibitor_layers": {"WC(0001)": {"form": "a layer of SiC₄H₁₂N and CH₃ from SiMe₃(NMe₂), held by Si–W and N–W bonds (SiMe₃(NMe₂) → SiC₄H₁₂N* + CH₃*)", "doubts": ["Some of these results are doubtful; see the notes after them."], "molecules_in_the_cell": 1, "molecules_per_nm2": 1.1, "height_Å": 4.3, "bonds_to_the_face_of_its_largest_fragment": {"Si–W": {"for_each_molecule": 3.0, "mean_Å": 2.68}, "N–W": {"for_each_molecule": 1.0, "mean_Å": 2.33}}, "share_of_the_face_hidden_from_above": 0.6, "widest_opening_from_above_Å": 4.0, "energy_of_adding_the_first_eV": {"r²SCAN+rVV10": -3.64, "rev-vdW-DF2": -3.17, "optB88-vdW": -2.98, "spread": "0.66 eV (18%)"}, "loss_by_heat": {"equation": "C₄H₁₂NSi* → CH₃* + C₃H₉NSi*", "doubts": ["Only the scission of one of each molecule's Si–C bonds was searched. Its other bonds may part far sooner.", "Some of these results are doubtful; see the notes after them."], "top_eV": {"r²SCAN+rVV10": 0.99, "rev-vdW-DF2": 0.87, "optB88-vdW": 0.87, "spread": "0.12 eV (12%)"}, "reaction_energy_eV": {"r²SCAN+rVV10": 0.05, "rev-vdW-DF2": -0.11, "optB88-vdW": -0.05, "spread": "0.16 eV"}, "vibrations": "calculated and estimated", "log10_rate_of_crossing_its_top_per_molecule_per_second": {"r²SCAN+rVV10": [3.6, 5.8, 7.1], "rev-vdW-DF2": [4.8, 6.7, 7.8], "optB88-vdW": [4.8, 6.6, 7.8], "spread": [1.2, 0.9, 0.7]}, "notes_on_the_results": {"doubts": ["By r²SCAN+rVV10 at 400 °C its product mostly falls back, so its rate of crossing is an upper limit on its decomposing by this path.", "In C₄H₁₂NSi* → CH₃* + C₃H₉NSi* nothing was followed to the gas. Its products lie where the path ended, which may be far above their lowest places. So the molecule may decompose nearly as fast as it crosses that top."]}}, "notes_on_the_results": {"doubts": ["By r²SCAN+rVV10's rates SiMe₃(NMe₂) → SiC₅H₁₄N* + ½ H₂ (by scission of one of its C–H bonds) is likelier than this form, but didn't hold in the layer's calculation."]}}, "HfO₂": {"height_Å": 3.5, "bonds_to_the_face": {"Si–O": {"for_each_molecule": 1.0, "mean_Å": 1.66}}, "share_of_the_face_hidden_from_above": 0.76, "widest_opening_from_above_Å": 3.5, "widest_opening_with_one_missing_Å": 5.1, "face's_protons_left_in_the_cell": {"O–H": 5}, "energy_of_adding_the_first_eV": {"r²SCAN+rVV10": -1.02, "rev-vdW-DF2": -0.89, "optB88-vdW": -1.01, "HSE06-D3(BJ)": -1.08, "ωB97M-V": -1.03, "spread": "0.19 eV (19%)"}, "loss_by_heat": {"equation": "C₃H₉OSi* + H* → C₃H₁₀OSi", "top_eV": {"r²SCAN+rVV10": 0.8, "rev-vdW-DF2": 0.73, "optB88-vdW": 0.74, "HSE06-D3(BJ)": 0.8, "ωB97M-V": 0.88, "spread": "0.15 eV (19%)"}, "note": "In r²SCAN+rVV10 its top is crossed far faster than this, and the rate is set by the escape of what leaves.", "reaction_energy_with_the_by_product_adsorbed_eV": {"r²SCAN+rVV10": 0.79, "rev-vdW-DF2": 0.72, "optB88-vdW": 0.72, "HSE06-D3(BJ)": 0.78, "ωB97M-V": 0.82, "spread": "0.10 eV (13%)"}, "reaction_energy_with_the_by_product_in_the_gas_eV": {"r²SCAN+rVV10": 2.28, "rev-vdW-DF2": 2.02, "optB88-vdW": 2.25, "HSE06-D3(BJ)": 2.31, "ωB97M-V": 2.36, "spread": "0.34 eV (15%)"}, "vibrations": "calculated", "log10_rate_per_molecule_per_second": {"r²SCAN+rVV10": [-2.8, 1.8, 4.7], "rev-vdW-DF2": [-0.3, 3.8, 6.3], "optB88-vdW": [2.0, 4.9], "HSE06-D3(BJ)": [-3.1, 1.6, 4.5], "ωB97M-V": [-3.6, 1.2, 4.2]}}, "loss_by_H₂": {"equation": "C₃H₉OSi* + H₂ → C₃H₁₀OSi + H*", "top_eV": {"r²SCAN+rVV10": 1.52, "rev-vdW-DF2": 1.53, "optB88-vdW": 1.58, "HSE06-D3(BJ)": 1.52, "ωB97M-V": 1.61, "spread": "0.09 eV (6%)"}, "reaction_energy_with_the_by_product_in_the_gas_eV": {"r²SCAN+rVV10": 2.01, "rev-vdW-DF2": 1.93, "optB88-vdW": 2.15, "HSE06-D3(BJ)": 1.98, "ωB97M-V": 1.98, "spread": "0.22 eV (11%)"}, "vibrations": "calculated", "log10_rate_per_molecule_per_second": {"r²SCAN+rVV10": [-12.2, -8.9, -6.7], "rev-vdW-DF2": [-12.3, -8.9, -6.8], "optB88-vdW": [-12.9, -9.3, -7.1], "HSE06-D3(BJ)": [-12.2, -8.8, -6.7], "ωB97M-V": [-13.1, -9.6, -7.3], "spread": [0.9, 0.8, 0.6]}}}}, "precursor_on_a_full_layer": {"WC(0001)": {"note": "These take the layer as given, though r²SCAN+rVV10 doesn't show it to stay at 250 or 400 or 550 °C.", "cell": "0.88 nm², with 106 atoms in the slab and its layer, 2×2 k-points and a cutoff of 540 eV", "not_searched": ["No further reaction was searched, since in the learned potential the precursor reacts freely with the face itself."], "whole_molecule": {"held_by": "bonding of its O to the face's W", "shortest_distances_Å": {"its O to the face's W": 2.05}, "height_of_its_Mo_above_the_undisturbed_layer's_highest_heavy_atom_Å": -1.0, "bader_charge_of_the_bound_molecule_e": -1.87, "binding_energy_eV": {"r²SCAN+rVV10": -3.73, "rev-vdW-DF2": -3.52, "optB88-vdW": -3.66, "spread": "0.21 eV (6%)"}, "vibrations": "estimated", "desorption": {"log10_prefactor_per_second_at_400_C": 18.4, "log10_rate_constant_per_second": {"r²SCAN+rVV10": [-16.3, -8.5, -3.6], "rev-vdW-DF2": [-14.3, -7.0, -2.4], "optB88-vdW": [-15.6, -8.0, -3.2], "spread": [2.0, 1.5, 1.2]}}}, "fastest_reaction_by_r²SCAN+rVV10_at_400_C": {"equation": "MoO₂Cl₂ → MoO₂Cl* + Cl*", "doubts": ["Some of these results are doubtful; see the notes after them."], "sort": "scission of its Mo–Cl bond", "vibrations": "from the clean face and estimated", "notes_on_the_results": {"doubts": ["No barrier was found on the path to its product, so its rate is an upper limit.", "That nothing hinders its way from the gas is the learned potential's finding alone."]}}, "log10_rate_of_the_fastest_reaction_per_site_per_second": {"r²SCAN+rVV10": [4.2, 4.2, 4.1], "rev-vdW-DF2": [4.2, 4.2, 4.1], "optB88-vdW": [4.2, 4.2, 4.1], "spread": [0.0, 0.0, 0.0]}, "other_reactions": [{"equation": "MoO₂Cl₂ → its products* (Mo–Cl parted)", "doubts": ["Some of these results are doubtful; see the notes after them."], "notes_on_the_results": {"doubts": ["No barrier was found.", "That nothing hinders its way from the gas is the learned potential's finding alone."]}}]}, "HfO₂": {"note": "These take the layer as given, though r²SCAN+rVV10 doesn't show it to stay at 400 or 550 °C.", "cell": "1.19 nm², with 141 atoms in the slab and its layer, 1×1 k-points and a cutoff of 540 eV", "not_searched": ["The clean face's reaction O–H* + MoO₂Cl₂ → O–MoOCl₂(OH)* wasn't searched here."], "whole_molecule": {"held_by": "bonding of its Mo to the face's O and hydrogen bonding of its O to the face's H", "shortest_distances_Å": {"its O to the face's H": 1.75, "its Mo to the face's O": 2.07}, "height_of_its_Mo_above_the_undisturbed_layer's_highest_heavy_atom_Å": -3.2, "bader_charge_of_the_bound_molecule_e": -0.25, "binding_energy_eV": {"r²SCAN+rVV10": -1.19, "rev-vdW-DF2": -0.83, "optB88-vdW": -1.09, "HSE06-D3(BJ)": -1.43, "spread": "0.60 eV (50%)"}, "vibrations": "estimated", "desorption": {"log10_prefactor_per_second_at_400_C": 17.8, "log10_rate_constant_per_second": {"r²SCAN+rVV10": [6.8, 9.2, 10.8], "rev-vdW-DF2": [10.3, 12.0, 13.0], "optB88-vdW": [7.7, 10.0, 11.4], "HSE06-D3(BJ)": [4.5, 7.5, 9.4], "spread": [5.8, 4.5, 3.6]}}}, "fastest_reaction_by_r²SCAN+rVV10_at_400_C": {"equation": "O–H* + MoO₂Cl₂ → O–MoO₂Cl* + HCl", "doubts": ["Some of these results are doubtful; see the notes after them."], "sort": "exchange of its Cl with the face's O–H", "lengths_at_its_top_Å": {"O–H, parting": 2.22, "H–Cl, forming": 1.3, "Mo–O, forming": 1.89}, "barrier_eV": {"r²SCAN+rVV10": 0.88, "rev-vdW-DF2": 0.82, "optB88-vdW": 0.8, "HSE06-D3(BJ)": 0.85, "spread": "0.08 eV (9%)"}, "top_eV": {"r²SCAN+rVV10": -0.32, "rev-vdW-DF2": -0.01, "optB88-vdW": -0.29, "HSE06-D3(BJ)": -0.58, "spread": "0.57 eV (178%)"}, "reaction_energy_with_the_by_product_in_the_gas_eV": {"r²SCAN+rVV10": -0.33, "rev-vdW-DF2": -0.16, "optB88-vdW": -0.36, "HSE06-D3(BJ)": -0.64, "spread": "0.48 eV (145%)"}, "vibrations": "calculated and from the clean face and estimated", "log10_prefactor_per_second_at_400_C": 13.2, "notes_on_the_results": {"doubts": ["Its saddle wasn't followed down to the reactants and the products.", "In the learned potential its products didn't keep the equation's bonds while they lay together on the surface, so only their energy apart is given.", "Other bonds changed too, or an inhibitor was pushed up, and the energies include that."]}}, "log10_rate_of_the_fastest_reaction_per_site_per_second": {"r²SCAN+rVV10": [2.2, 1.5, 1.2], "rev-vdW-DF2": [-0.8, -0.8, -0.7], "optB88-vdW": [1.9, 1.3, 1.0], "HSE06-D3(BJ)": [4.0, 3.4, 2.7], "spread": [4.8, 4.2, 3.4]}, "other_reactions": [{"equation": "MoO₂Cl₂ → MoO₂Cl* + Cl*", "doubts": ["Some of these results are doubtful; see the notes after them."], "r²SCAN+rVV10": {"top_eV": 0.03}, "notes_on_the_results": {"doubts": ["At 400 °C its product mostly falls back.", "Other bonds changed too, or an inhibitor was pushed up, and the energies include that."]}}, {"equation": "O–[C₃H₉Si]* + MoO₂Cl₂ → O–MoOCl₂(O[C₃H₉Si])*, where the inhibitor's group is in square brackets", "doubts": ["Some of these results are doubtful; see the notes after them."], "r²SCAN+rVV10": {"top_eV": 0.26}, "notes_on_the_results": {"doubts": ["At 400 °C its product mostly falls back.", "Its saddle wasn't followed down to the reactants and the products."]}}]}}, "precursor_on_a_layer_with_one_molecule_missing": {"WC(0001)": "The cell holds one molecule, so this is the clean surface.", "HfO₂": {"note": "These take the layer as given, though r²SCAN+rVV10 doesn't show it to stay at 400 or 550 °C.", "cell": "1.19 nm², with 129 atoms in the slab and its layer, 1×1 k-points and a cutoff of 540 eV", "doubts": ["Some of these results are doubtful; see the notes after them."], "not_searched": ["The clean face's reaction O–H* + MoO₂Cl₂ → O–MoOCl₂(OH)* wasn't searched here."], "whole_molecule": {"held_by": "bonding of its Mo to the face's O, bonding of its O to the face's Hf and hydrogen bonding of its Cl to the face's H", "shortest_distances_Å": {"its Mo to the face's O": 2.08, "its O to the face's Hf": 2.37}, "height_of_its_Mo_above_the_undisturbed_layer's_highest_heavy_atom_Å": -3.4, "bader_charge_of_the_bound_molecule_e": -0.22, "binding_energy_eV": {"r²SCAN+rVV10": -1.61, "rev-vdW-DF2": -1.21, "optB88-vdW": -1.47, "HSE06-D3(BJ)": -1.74, "spread": "0.53 eV (33%)"}, "vibrations": "estimated", "desorption": {"log10_prefactor_per_second_at_400_C": 18.7, "log10_rate_constant_per_second": {"r²SCAN+rVV10": [3.4, 6.8, 9.0], "rev-vdW-DF2": [7.2, 9.8, 11.4], "optB88-vdW": [4.7, 7.8, 9.8], "HSE06-D3(BJ)": [2.1, 5.8, 8.1], "spread": [5.1, 4.0, 3.3]}}}, "fastest_reaction_by_r²SCAN+rVV10_at_400_C": {"equation": "O–H* + MoO₂Cl₂ → O–MoO₂Cl* + HCl", "sort": "exchange of its Cl with the face's O–H", "lengths_at_its_top_Å": {"O–H, parting": 1.11, "H–Cl, forming": 1.7, "Mo–O, forming": 1.92}, "barrier_eV": {"r²SCAN+rVV10": 0.75, "rev-vdW-DF2": 0.68, "optB88-vdW": 0.69, "HSE06-D3(BJ)": 0.73, "spread": "0.07 eV (9%)"}, "top_eV": {"r²SCAN+rVV10": -0.85, "rev-vdW-DF2": -0.54, "optB88-vdW": -0.78, "HSE06-D3(BJ)": -1.02, "spread": "0.48 eV (56%)"}, "reaction_energy_with_the_by_product_in_the_gas_eV": {"r²SCAN+rVV10": -0.74, "rev-vdW-DF2": -0.57, "optB88-vdW": -0.72, "HSE06-D3(BJ)": -0.94, "spread": "0.37 eV (50%)"}, "desorption_barrier_of_the_by_product_eV": {"r²SCAN+rVV10": 0.41, "rev-vdW-DF2": 0.37, "optB88-vdW": 0.47, "HSE06-D3(BJ)": 0.44, "spread": "0.10 eV (24%)"}, "vibrations": "calculated and from the clean face and estimated", "log10_prefactor_per_second_at_400_C": 13.2}, "log10_rate_of_the_fastest_reaction_per_site_per_second": {"r²SCAN+rVV10": [4.2, 4.1, 3.6], "rev-vdW-DF2": [3.6, 2.5, 1.8], "optB88-vdW": [4.2, 3.9, 3.2], "HSE06-D3(BJ)": [4.2, 4.2, 4.0], "spread": [0.6, 1.7, 2.2]}, "other_reactions": [{"equation": "MoO₂Cl₂ → MoO₂Cl* + Cl*", "doubts": ["Some of these results are doubtful; see the notes after them."], "notes_on_the_results": {"doubts": ["Its top is a constrained structure, and no saddle.", "At 400 °C its product mostly falls back.", "No top was located before its product, and none is given. A constrained structure beyond that product stands in for one in its rates, which would be about the same without it.", "Other bonds changed too, or an inhibitor was pushed up, and the energies include that."]}}, {"equation": "O–[C₃H₉Si]* + MoO₂Cl₂ → O–MoOCl₂(O[C₃H₉Si])*, where the inhibitor's group is in square brackets", "r²SCAN+rVV10": {"top_eV": 0.53, "reaction_energy_eV": -1.46}}], "notes_on_the_results": {"doubts": ["D3's coefficients for Mo switch near these structures, by a step of about 0.12 eV for each such atom, so HSE06-D3(BJ)'s values are less sure."]}}}, "comparison": {"about": "These are calculated steps on ideal slabs, and no forecast of whether or where a film grows, even where the methods agree. A rule that we built on such steps called 22 of 50 published cases of selective deposition rightly (44%), where always saying “no selectivity” gets 25. What follows comes from the same states as the rates above. The precursor's uptake is how often an empty site gains it for at least a second. Where the bound molecule stays that long, every collision is assumed to count, less any that a calculated saddle before that state turns back. Otherwise it's the collisions times the chance of its likeliest reaction that leaves its central atom there. It has a range where a product can fall back or carry that atom off, or where the whole molecule, if it ignored its neighbours, would fill most sites but leaves within a second, as the further step that uses that state up takes a second or no time. Where r²SCAN+rVV10 has a by-product leave within that second, its calculated exit is the further step, and gives no range. By our own criterion the inhibitor stays where a lone molecule takes the layer's form within 100 s at 100 Pa, and then can't return to the gas within a second. A form that loses an H to a metal, or an acidic one to a bare metallic nitride's N or a metal's adsorbed O (whose hop to the metal is assumed), stays instead unless it's over 0.2 eV uphill in free energy, with that H adsorbed or gone as H₂ at 0.1 Pa, and always where we lack the H's energy. The layer is then taken to be complete, unless heat removes one of its molecules, or takes one over the top of a scission on a metal (other than a β hydrogen's), within a second, which may only thin it, and the precursor then has no rate. Nor has it where a form that wouldn't last crosses such a top, or loses one of two fragments other than H, sooner than it returns to the gas. Otherwise, where no form stays the surface is taken to be clean, though a few molecules may still break there, and where only another form does, whose layer wasn't calculated, the precursor has no rate. A layer is full by our own cut-off on what a further molecule gains, and a missing molecule's site is as it was before the inhibitor came. Further bonds, cross-links and reactions of a molecule's leftover ligands are left out, and only a few sorts of loss were searched. A form that has given off a by-product is assumed not to return, though on a hydroxylated oxide it might, by taking a neighbouring OH's proton.", "the_inhibitor's_fate": {"WC(0001)": {"note": "These leave out a possible way of decomposing, which wasn't searched.", "r²SCAN+rVV10": ["thins or decomposes", "thins or decomposes", "thins or decomposes"], "rev-vdW-DF2": ["thins or decomposes", "thins or decomposes", "thins or decomposes"], "optB88-vdW": ["thins or decomposes", "thins or decomposes", "thins or decomposes"]}, "HfO₂": {"r²SCAN+rVV10": ["stays", "thins or decomposes", "thins or decomposes"], "rev-vdW-DF2": ["stays", "thins or decomposes", "thins or decomposes"], "optB88-vdW": ["stays", "thins or decomposes", "thins or decomposes"], "HSE06-D3(BJ)": ["stays", "thins or decomposes", "thins or decomposes"], "ωB97M-V": ["stays", "thins or decomposes", "thins or decomposes"]}}, "log10_of_the_precursor's_uptake_on_WC(0001)_over_that_on_HfO₂": {"without the inhibitor": {"r²SCAN+rVV10": [0.0, 0.0, 0.0], "rev-vdW-DF2": [0.0, 0.0, 0.1], "optB88-vdW": [0.0, 0.0, 0.0], "spread": [0.0, 0.0, 0.1]}}, "at_400_C": {"the inhibitor": "By r²SCAN+rVV10, on WC(0001) the inhibitor thins or decomposes, and on HfO₂ it thins or decomposes. On WC(0001) heat breaks up a molecule of the layer in very roughly 10^-6 s (C₄H₁₂NSi* → CH₃* + C₃H₉NSi*, +0.0 eV), though its fragments may rejoin. What that leaves can differ from the calculated gap. On WC(0001) the layer's form comes from a reaction in which its Si–C bond parts, but a lone molecule mostly reacts by scission of one of its C–H bonds, from which no way to that form was calculated. On HfO₂ heat removes a better-held molecule of the layer in about 10^-2 s (C₃H₉OSi* + H* → C₃H₁₀OSi, +2.3 eV). What that leaves can differ from the calculated gap.", "without the inhibitor": "By r²SCAN+rVV10, on WC(0001) the precursor binds by 4.4 eV and stays, and is assumed to be taken up at every collision, which is an upper limit, as any barrier on its way in is left out. On WC(0001) its bound state already has a bond far longer than in the gas, and so is partly reacted. On HfO₂ the precursor is taken up by reacting (O–H* + MoO₂Cl₂ → O–MoO₂Cl* + HCl), at very roughly 10^4 s⁻¹. On HfO₂ the top is approximate, so the rate is rough. Its calculated uptake is within tenfold on the two by all 3 methods. It's over 1 s⁻¹ on both by all 3 methods."}}}